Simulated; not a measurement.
{"formula": "In5S7", "space_group": "C2/m", "property": "surface energy and work function", "of": {"face": "(0 1 0)", "termination": "In5S7, with In5S7 at 1.90 Å beneath it as cut"}, "method": {"name": "r²SCAN on a slab", "program": "dft", "known_error": "In our r²SCAN tests, work functions were 0.2 eV too low on average and up to 0.7 (37 faces of 16 crystals), and five elements' mean surface energies within 21% of measurement; compounds' are untested."}, "notes": ["The surface stress is rough: in our test on one face of a metal, it went from 0.8 to 1.9 N/m with the mesh and the thickness.", "The cut breaks 13.8 In–S (2.57 to 2.76 Å) bonds per nm², for the two new faces together.", "The slab is bare and stoichiometric. A learned potential (PET-OMat) chose its cut and starting positions, from which r²SCAN relaxed it, with its middle held. A reconstruction may have been missed, and no other thickness was tried."], "structure": {"cell": {"a": 12.729, "b": 3.791, "c": 11.474, "beta": 97.62}, "sites": [["In", "2a", 0, 0, 0], ["In", "4i", 0.3013, 0, 0.1511], ["In", "4i", 0.375, 0, 0.5621], ["S", "2c", 0, 0, 0.5], ["S", "4i", 0.0629, 0, 0.8041], ["S", "4i", 0.2409, 0, 0.3604], ["S", "4i", 0.3467, 0, 0.93]], "relaxed_in": "r²SCAN", "starting_structure": "a calculated one from the Alexandria database", "slab": {"atoms": 72, "thickness_A": 11.4, "surface_cell": {"a": 11.47, "b": 12.73, "gamma": 82.4}}}, "values": {"surface_energy_J_per_m2": 0.51, "work_function_eV": 5.32, "tensile_surface_stress_averaged_over_directions_N_per_m": 0.7, "outer_atoms_move_out_from_slab_middle_A": {"In": {"least": -0.41, "greatest": 0.12}, "S": {"least": -0.23, "greatest": 0.2}}}, "ground_state": {"method": "r²SCAN", "program": "dft", "energy_above_hull_meV_per_atom": 84, "magnetic_order": "none"}, "run_times": {"this_property": ["The learned potential PET-OMat, first guess at the structure, which DFT may not use (12 atoms): 11 s on 4 vCPUs (AMD EPYC).", "The learned potential PET-OMat, screening and relaxations of candidate slabs, 4 runs (at most 112 atoms): from 76 s (1 face) to 9.6 min (16 faces) on 16 vCPUs (AMD EPYC), summing to 15 min.", "r²SCAN relaxation in a fixed cell, 3 runs (cell with vacuum): from 21 s (12 atoms, 60 k-points, 5 steps) to 72 s (72 atoms, 12 k-points, 6 steps) on 16 vCPUs (AMD EPYC), summing to 2.3 min.", "r²SCAN single point, 6 runs: from 18 s (12 atoms, 135 k-points, cell with vacuum) to 2.1 min (12 atoms, 875 k-points) on 16 vCPUs, summing to 5.9 min.", "Together these used 6.1 vCPU-hours.", "These runs were for 3 cuts of its faces together."]}}